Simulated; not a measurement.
{"molecule": "TiMeCl2", "what": "How dichloro(methyl)titanium ionises, takes up an electron and breaks into ions, in the gas", "formula": "CH3Cl2Ti", "ligands": {"Me": "methyl"}, "about": "Each species is calculated as one molecule in vacuum, in its lowest form found. Molecules are chosen to fill series, and some have never been made.", "series": ["The ions of MMeCl2, in the gas", "The ions of TiCl2X, in the gas", "The ions of TiMeX2, in the gas", "The ions of TiMe₃₋ₙClₙ, in the gas", "The ions of TiMeClₙ, in the gas", "Ions by the loss of Me from MMeCl2, in the gas", "Ions by the loss of X from TiCl2X, in the gas", "Ions by the loss of Me from TiMeX2, in the gas", "Ions by the loss of Me from TiMeClₙ, in the gas", "Ions by the loss of Cl from MMeCl2, in the gas", "Ions by the loss of Cl from TiCl2X, in the gas", "Ions by the loss of X from TiMeX2, in the gas", "Ions by the loss of Cl from TiMeClₙ, in the gas"], "method": {"program": "PySCF 2.15.1, with density fitting. Our own code converges most of its orbitals, by direct minimisation, moves the atoms, and does some of its sums in a faster order.", "structures": "Relaxed in ωB97X-D3(BJ) and def2-TZVP (def2-SVP on C and H past 12 atoms), with core potentials beyond Kr, and with diffuse s and p functions for an anion. Differences of its forces gave the harmonic vibrations. Hirshfeld's charges and spins rest on spherical, spin-restricted Hartree–Fock atoms in their ground configurations, with fractional fillings.", "search": "A neutral's shapes, conformers and spins were searched with the learned potential OrbMol-v2, and then with DFT. Each ion was relaxed in its likely spins, first in def2-SVP, from the neutral's structure, from forms that the potential proposed and, with up to 8 atoms, from stretched and bent ones. It's the lowest form that any start reached, even if its bonds changed. Other isomers weren't searched for, and may lie lower.", "energies": "Differences of single points on those structures, with all electrons and scalar relativity (X2C), in x2c-TZVPPall with diffuse s, p and d functions (on H, x2c-TZVPall with a diffuse s). Each electronic state is the lowest found in ωB97X-D3(BJ), and the other methods start from it. Open shells are unrestricted, and so is a singlet where that was found to lower it. The main method is ωB97M-V, whose VV10 term is added after convergence, and B2GP-PLYP is a double hybrid. Each species has the spin that is lowest in ωB97M-V, unless all three other functionals put another lower. PBE0, and r²SCAN more so, tend to spread a hole or an extra electron too widely, which makes such ions too stable. An anion counts only if it holds its electron, in ωB97M-V and at its own structure, since the energy of one that doesn't depends on the basis.", "CCSD(T)": "On BHandHLYP's determinant of the same state, in x2c-QZVPPall with diffuse s to f functions (on H, x2c-TZVPPall with diffuse s and p). The empty orbitals are cut to the natural ones with fillings over about 10⁻⁴, and MP2 adds the rest. The valence is correlated, with the outer core of groups 1 to 12 and the filled d shell of groups 13 and 14. It isn't extrapolated to a complete basis.", "shared_terms": "Every method's value includes the same spin–orbit shift, from two-component X2C with Boettger's screening, in a split-valence basis, with 30% exact and 70% non-collinear Slater exchange, whose spin part is scaled where a transition metal's spin would otherwise change. In tests that scaling itself lowered a state by up to 0.14 eV (2% of an ionisation energy), and which states had it isn't recorded. The shift can also miss much of a degenerate level's lowering, which matters most in small radicals of heavy metals. Adiabatic values and thresholds are for 0 K, with the same unscaled zero-point energies. Vertical ones have none. An affinity is positive where the anion lies below the neutral.", "neutrals_whose_search_was_refined_in_PBE0-D3(BJ)_in_dft": ["TiMeCl2", "TiCl2", "CH3"]}, "checks_against_measurements": ["On 24 measured vertical ionisation energies of transition metals' compounds (d⁰ and d¹⁰ halides and oxides, metallocenes and two carbonyls), ωB97M-V is off by a mean of 0.22 eV (2.3%), which passes the limit of 5% that was set beforehand, as do its trends. It had no case like this one, so this counts as unchecked.", "On 23 measured adiabatic ionisation energies of transition metals' compounds (small oxides, carbonyls, Cp compounds and three monofluorides), ωB97M-V is off by a mean of 0.22 eV (2.9%), which passes the limit of 5% that was set beforehand, as do its trends. It had no case like this one, so this counts as unchecked.", "On 36 measured adiabatic electron affinities of transition metals' compounds (mostly oxides and carbonyls, with only two halides), ωB97M-V is off by a mean of 0.20 eV (9.8%), which passes the limit of 12% that was set beforehand, as do its trends. It had no case like this one, so this counts as unchecked.", "On 14 measured vertical detachment energies (two thirds of them of metal halides' closed-shell anions), ωB97M-V is off by a mean of 0.13 eV (2.7%), but that is too few to judge. It gave no value for 1 more. Its mean signed error is -2.0%, and its largest is 0.22 eV. Its differences between related molecules are 17% off, and 5 of the 5 that are clearly not zero have the right sign. The other methods' mean errors are PBE0-D3(BJ) 11.1% on 14, r²SCAN-D4 15.0% on 14, B2GP-PLYP-D3(BJ) 5.4% on 14, CCSD(T) 1.2% on 14.", "On 16 measured thresholds of dissociative ionisation (of halomethanes, three hydrides and three carbonyls), ωB97M-V is off by a mean of 0.25 eV (2.1%), which passes the limit of 3% that was set beforehand, as do its trends. It had no case like this one, so this counts as unchecked.", "Vertical affinities and the other thresholds have no check of their own."], "check_of_the_search": "120 of these molecules, of up to 25 atoms, were drawn at random and calculated again from other starts, with twice the search. Of 63 main-group ones, 59 kept their ionisation energies and adiabatic affinity within 0.05 eV (about 0.5% of an ionisation energy), and in 1 a value changed by over 0.2 eV or only one search found the ion. Of 57 with a transition metal, 54 kept their ionisation energies and adiabatic affinity within 0.05 eV (about 0.5% of an ionisation energy), and in none a value changed by over 0.2 eV or only one search found the ion.", "check_in_a_second_code": "Psi4 1.11 repeated ωB97M-V's single points for 56 small molecules drawn at random, from its own first guess and with no search for the electronic state. Of 99 adiabatic ionisation energies and affinities, 88 agree within 0.02 eV (about 0.2% of an ionisation energy, or 1% of an affinity), and 9 differ by over 0.1 eV. In 8 of those Psi4's total energies are the higher, as they would be if it stopped in a higher state. The median difference is 0.3 meV. ", "doubts": ["Some of these results are doubtful; see the notes after them."], "ionisation": {"vertical_ionisation_energy": {"eV": {"ωB97M-V": 8.79, "PBE0-D3(BJ)": 8.63, "r²SCAN-D4": 8.34, "B2GP-PLYP-D3(BJ)": 8.53, "CCSD(T)": 8.6}, "agreement": "They agree on its sign, and span 0.45 eV (5% of ωB97M-V's).", "of_which_eV": {"spin–orbit": 0.0}}, "adiabatic_ionisation_energy": {"eV": {"ωB97M-V": 8.41, "PBE0-D3(BJ)": 8.25, "r²SCAN-D4": 7.99, "B2GP-PLYP-D3(BJ)": 8.15, "CCSD(T)": 8.18}, "agreement": "They agree on its sign, and span 0.42 eV (5% of ωB97M-V's).", "of_which_eV": {"zero-point": 0.03, "spin–orbit": 0.0}}, "the_ion's_relaxation_from_the_neutral's_structure_in_ωB97M-V_eV": -0.42, "the_orbital_that_is_emptied_in_ωB97M-V": {"percent_on": {"Ti 3d": 76, "Ti 4s": 12, "beyond the free atoms' filled and partly filled shells": 6}, "rms_radius_Å": 1.2, "without_that_electron_it_is_a": "singlet"}}, "attachment": {"vertical_electron_affinity": {"eV": {"ωB97M-V": 1.17, "PBE0-D3(BJ)": 1.16, "r²SCAN-D4": 1.04, "B2GP-PLYP-D3(BJ)": 1.07, "CCSD(T)": 1.11}, "agreement": "They agree on its sign, and span 0.13 eV (11% of ωB97M-V's).", "of_which_eV": {"spin–orbit": 0.0}}, "adiabatic_electron_affinity": {"eV": {"ωB97M-V": 1.61, "PBE0-D3(BJ)": 1.51, "r²SCAN-D4": 1.38, "B2GP-PLYP-D3(BJ)": 1.47, "CCSD(T)": 1.45}, "agreement": "They agree on its sign, and span 0.23 eV (14% of ωB97M-V's).", "of_which_eV": {"zero-point": 0.03, "spin–orbit": 0.0}}, "anion's_vertical_detachment_energy": {"eV": {"ωB97M-V": 2.01, "PBE0-D3(BJ)": 1.94, "r²SCAN-D4": 1.8, "B2GP-PLYP-D3(BJ)": 1.88, "CCSD(T)": 1.9}, "agreement": "They agree on its sign, and span 0.21 eV (10% of ωB97M-V's).", "of_which_eV": {"spin–orbit": 0.0}}, "the_ion's_relaxation_from_the_neutral's_structure_in_ωB97M-V_eV": -0.42, "the_extra_electron's_orbital_in_the_relaxed_anion_in_ωB97M-V": {"percent_on": {"Ti 3d": 89, "Cl 3p": 4, "beyond the free atoms' filled and partly filled shells": 5}, "rms_radius_Å": 1.1, "without_that_electron_it_is_a": "doublet"}}, "breaking": {"a_threshold_is": "The least energy that an electron has to bring, for two parts at rest in their lowest forms. An ion can appear later than that, since no barrier or rate of breaking is calculated, and attachment happens only at the molecule's resonances, which aren't calculated either. A negative threshold means that the step gives out energy. To break a bond into neutrals or an ion pair, an electron usually has to excite the molecule first, which can take several eV more than the energy given. Only the breaks that are listed were calculated, and another, such as one within a ligand or the loss of H2 or HX, may need less.", "breaks": [{"parts": [{"species": "TiCl2", "name": "titanium dichloride", "spins": {"TiCl2": "triplet"}, "notes": ["Its ions weren't calculated here."]}, {"species": "CH3", "name": "methyl radical", "spins": {"CH3": "doublet", "CH3⁺": "singlet", "CH3⁻": "singlet"}, "in_ωB97M-V_eV": {"adiabatic ionisation energy": 9.74, "adiabatic electron affinity": 0.05}}], "thresholds": [{"bond dissociation energy at 0 K": "TiMeCl2 → TiCl2 + CH3", "eV": {"ωB97M-V": 2.47, "PBE0-D3(BJ)": 2.47, "r²SCAN-D4": 2.51, "B2GP-PLYP-D3(BJ)": 2.45, "CCSD(T)": 2.59}, "agreement": "They agree on its sign, and span 0.14 eV (6% of ωB97M-V's).", "of_which_eV": {"zero-point": -0.12, "spin–orbit": 0.0}}, {"dissociative ionisation": "e⁻ + TiMeCl2 → TiCl2 + CH3⁺ + 2 e⁻", "eV": {"ωB97M-V": 12.21, "PBE0-D3(BJ)": 12.46, "r²SCAN-D4": 12.66, "B2GP-PLYP-D3(BJ)": 12.23, "CCSD(T)": 12.4}, "agreement": "They agree on its sign, and span 0.45 eV (4% of ωB97M-V's).", "of_which_eV": {"zero-point": -0.08, "spin–orbit": 0.0}, "dissociation_energy_of_TiMeCl2⁺_into_these_in_ωB97M-V_eV": 3.8}, {"dissociative attachment": "e⁻ + TiMeCl2 → TiCl2 + CH3⁻", "eV": {"ωB97M-V": 2.42, "PBE0-D3(BJ)": 2.55, "r²SCAN-D4": 2.64, "B2GP-PLYP-D3(BJ)": 2.5, "CCSD(T)": 2.54}, "agreement": "They agree on its sign, and span 0.22 eV (9% of ωB97M-V's).", "of_which_eV": {"zero-point": -0.15, "spin–orbit": 0.0}, "dissociation_energy_of_TiMeCl2⁻_into_these_in_ωB97M-V_eV": 4.03}]}, {"parts": [{"species": "TiMeCl", "name": "chloro(methyl)titanium", "spins": {"TiMeCl": "triplet", "TiMeCl⁺": "doublet", "TiMeCl⁻": "doublet"}, "in_ωB97M-V_eV": {"adiabatic ionisation energy": 7.36, "adiabatic electron affinity": 0.97}}, {"species": "Cl", "name": "chlorine atom", "spins": {"Cl": "doublet", "Cl⁺": "triplet", "Cl⁻": "singlet"}, "in_ωB97M-V_eV": {"adiabatic ionisation energy": 12.99, "adiabatic electron affinity": 3.59}}], "thresholds": [{"bond dissociation energy at 0 K": "TiMeCl2 → TiMeCl + Cl", "eV": {"ωB97M-V": 4.73, "PBE0-D3(BJ)": 4.76, "r²SCAN-D4": 4.93, "B2GP-PLYP-D3(BJ)": 4.81, "CCSD(T)": 4.9}, "agreement": "They agree on its sign, and span 0.20 eV (4% of ωB97M-V's).", "of_which_eV": {"zero-point": -0.05, "spin–orbit": -0.04}}, {"dissociative ionisation": "e⁻ + TiMeCl2 → TiMeCl⁺ + Cl + 2 e⁻", "eV": {"ωB97M-V": 12.08, "PBE0-D3(BJ)": 12.08, "r²SCAN-D4": 12.19, "B2GP-PLYP-D3(BJ)": 12.17, "CCSD(T)": 12.26}, "agreement": "They agree on its sign, and span 0.18 eV (1% of ωB97M-V's).", "of_which_eV": {"zero-point": -0.04, "spin–orbit": -0.04}, "dissociation_energy_of_TiMeCl2⁺_into_these_in_ωB97M-V_eV": 3.68}, {"dissociative ionisation": "e⁻ + TiMeCl2 → TiMeCl + Cl⁺ + 2 e⁻", "eV": {"ωB97M-V": 17.71, "PBE0-D3(BJ)": 17.73, "r²SCAN-D4": 17.96, "B2GP-PLYP-D3(BJ)": 17.7, "CCSD(T)": 17.8}, "agreement": "They agree on its sign, and span 0.26 eV (1% of ωB97M-V's).", "of_which_eV": {"zero-point": -0.05, "spin–orbit": -0.01}, "dissociation_energy_of_TiMeCl2⁺_into_these_in_ωB97M-V_eV": 9.31}, {"dissociative attachment": "e⁻ + TiMeCl2 → TiMeCl⁻ + Cl", "eV": {"ωB97M-V": 3.75, "PBE0-D3(BJ)": 3.97, "r²SCAN-D4": 4.16, "B2GP-PLYP-D3(BJ)": 4.06, "CCSD(T)": 3.89}, "agreement": "They agree on its sign, and span 0.41 eV (11% of ωB97M-V's).", "of_which_eV": {"zero-point": -0.08, "spin–orbit": -0.04}, "dissociation_energy_of_TiMeCl2⁻_into_these_in_ωB97M-V_eV": 5.37}, {"dissociative attachment": "e⁻ + TiMeCl2 → TiMeCl + Cl⁻", "eV": {"ωB97M-V": 1.14, "PBE0-D3(BJ)": 1.24, "r²SCAN-D4": 1.36, "B2GP-PLYP-D3(BJ)": 1.3, "CCSD(T)": 1.38}, "agreement": "They agree on its sign, and span 0.24 eV (21% of ωB97M-V's).", "of_which_eV": {"zero-point": -0.05, "spin–orbit": 0.0}, "dissociation_energy_of_TiMeCl2⁻_into_these_in_ωB97M-V_eV": 2.75}, {"ion pair": "e⁻ + TiMeCl2 → TiMeCl⁺ + Cl⁻ + e⁻", "eV": {"ωB97M-V": 8.5, "PBE0-D3(BJ)": 8.56, "r²SCAN-D4": 8.61, "B2GP-PLYP-D3(BJ)": 8.66, "CCSD(T)": 8.73}, "agreement": "They agree on its sign, and span 0.23 eV (3% of ωB97M-V's).", "of_which_eV": {"zero-point": -0.04, "spin–orbit": 0.0}}]}], "notes": ["Some or all of the channels that give an ion of TiCl2 are missing here, and they may need much less than those given."]}, "structures": [{"species": "TiMeCl2", "spin": "doublet", "⟨S²⟩_in_ωB97M-V": 0.75, "in_ωB97X-D3(BJ)": {"parts": [{"part": "Ti", "count": 1, "Hirshfeld_charge_e": 0.52, "Hirshfeld_spin": 1.0}, {"part": "Me", "count": 1, "distances_Å": {"Ti–C": 2.056}, "Hirshfeld_charge_e": -0.12, "Hirshfeld_spin": -0.01}, {"part": "Cl", "count": 2, "distances_Å": {"Ti–Cl": 2.213}, "Hirshfeld_charge_e": -0.2, "Hirshfeld_spin": 0.01}], "angles_degrees": {"C–Ti–Cl": [116], "Cl–Ti–Cl": [129]}, "zero_point_energy_eV": 0.99, "harmonic_wavenumbers_cm⁻¹": "17i 68 96 133 384 417 436 549 566 1179 1421 1425 3032 3116 3143", "atoms_Å": "Ti 0.000 0.000 0.000; C -1.582 0.511 1.209; H -1.680 -0.183 2.049; H -2.498 0.465 0.607; H -1.466 1.532 1.585; Cl 0.901 1.663 -1.148; Cl 0.632 -2.119 0.085"}}, {"species": "TiMeCl2⁺", "spin": "singlet", "spins_relaxed": ["singlet", "triplet"], "starts_relaxed": {"by the learned potential": 26, "by DFT": 8}, "in_ωB97X-D3(BJ)": {"parts": [{"part": "Ti", "count": 1, "Hirshfeld_charge_e": 0.84}, {"part": "Me", "count": 1, "distances_Å": {"Ti–C": 1.969}, "Hirshfeld_charge_e": 0.11}, {"part": "Cl", "count": 2, "distances_Å": {"Ti–Cl": 2.109}, "Hirshfeld_charge_e": 0.03}], "angles_degrees": {"C–Ti–Cl": [105], "Cl–Ti–Cl": [113]}, "zero_point_energy_eV": 1.02, "harmonic_wavenumbers_cm⁻¹": "108 121 144 173 408 513 514 609 619 1199 1370 1394 3006 3105 3168", "atoms_Å": "Ti 0.000 0.000 0.000; C -1.899 0.300 0.424; H -2.093 -0.370 1.274; H -2.587 0.090 -0.397; H -1.951 1.359 0.715; Cl 0.431 1.319 -1.588; Cl 0.134 -2.033 -0.545"}}, {"species": "TiMeCl2⁻", "spin": "triplet", "⟨S²⟩_in_ωB97M-V": 2.0, "spins_relaxed": ["singlet", "triplet"], "electronic_energies_of_other_low_spins_over_this_one_eV": {"singlet": {"ωB97M-V": 0.24, "PBE0-D3(BJ)": 0.27, "r²SCAN-D4": 0.22, "B2GP-PLYP-D3(BJ)": 0.29, "note": "This is a mixture of spins (⟨S²⟩ is 0.82 in ωB97M-V), so the pure singlet's gap may differ much. It's probably about twice as large."}}, "starts_relaxed": {"by the learned potential": 44, "by DFT": 14}, "in_ωB97X-D3(BJ)": {"parts": [{"part": "Ti", "count": 1, "Hirshfeld_charge_e": 0.17, "Hirshfeld_spin": 1.88}, {"part": "Me", "count": 1, "distances_Å": {"Ti–C": 2.179}, "Hirshfeld_charge_e": -0.37, "Hirshfeld_spin": 0.05}, {"part": "Cl", "count": 1, "distances_Å": {"Ti–Cl": 2.354}, "Hirshfeld_charge_e": -0.39, "Hirshfeld_spin": 0.02}, {"part": "Cl", "count": 1, "distances_Å": {"Ti–Cl": 2.377}, "Hirshfeld_charge_e": -0.42, "Hirshfeld_spin": 0.05}], "angles_degrees": {"C–Ti–Cl": [108, 123], "Cl–Ti–Cl": [130]}, "zero_point_energy_eV": 0.964, "harmonic_wavenumbers_cm⁻¹": "81 89 101 134 284 358 430 476 476 1131 1446 1448 2983 3047 3062", "atoms_Å": "Ti 0.000 0.000 0.000; C -1.729 0.402 1.263; H -1.586 -0.005 2.276; H -2.636 -0.069 0.855; H -1.937 1.476 1.370; Cl 1.245 1.711 -1.031; Cl 0.300 -2.356 -0.090"}}], "notes_on_the_results": {"doubts": ["The methods disagree on the spin of TiMeCl⁻: the quartet is lower in PBE0-D3(BJ) and r²SCAN-D4, by up to 0.11 eV. The relaxed TiMeCl⁻ is taken as the doublet in every method.", "In the reference determinant of CCSD(T), TiMeCl⁻ is a mixture of spins (⟨S²⟩ is 1.09, against 0.75 for a pure doublet), which makes CCSD(T) and B2GP-PLYP-D3(BJ) less sure."]}, "run_times": ["ωB97X-D3(BJ) relaxations of a neutral species, with its vibrations, and its single points in four functionals and with spin–orbit coupling, and its ions at that structure, its Hartree–Fock orbitals and its dipole in small fields, in PySCF, 4 runs (1 to 7 atoms): 20 to 907 s each on 4 vCPUs (AMD EPYC, Intel Xeon).", "CCSD(T) in a quadruple-zeta basis, in PySCF, 6 runs (7 atoms): 118 to 1,132 s each on 16 vCPUs (AMD EPYC).", "search over the ions' shapes, conformers and spins, with the learned potential OrbMol-v2, 3 runs (4 to 7 atoms): 24 to 27 s each on 4 vCPUs (AMD EPYC).", "ωB97X-D3(BJ) relaxations of a cation, with its vibrations, and its single points in four functionals and with spin–orbit coupling, in PySCF, 4 runs (1 to 7 atoms): 14 to 451 s each on 4 vCPUs (AMD EPYC).", "ωB97X-D3(BJ) relaxations of an anion, with its vibrations, and its single points in four functionals and with spin–orbit coupling, in PySCF, 4 runs (1 to 7 atoms): 13 to 1,145 s each on 4 vCPUs (AMD EPYC).", "ωB97X-D3(BJ) relaxations of a neutral species, with its vibrations, and its single points in four functionals and with spin–orbit coupling, in PySCF (3 atoms): 227 s on 4 vCPUs (AMD EPYC).", "CCSD(T) in a quadruple-zeta basis, in PySCF, 4 runs (3 to 6 atoms): 230 to 726 s each on 8 vCPUs (AMD EPYC).", "CCSD(T) in a quadruple-zeta basis, in PySCF, 6 runs (1 to 4 atoms): 6 to 14 s each on 4 vCPUs (AMD EPYC).", "search over shapes, conformers and spins, with the learned potential OrbMol-v2 (6 atoms): 17 s on 4 vCPUs (AMD EPYC)."]}